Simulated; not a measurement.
{"formula": "ZrB12", "space_group": "Fm-3m", "property": "relaxed structure and ground state", "method": {"name": "vdW-DF-cx", "program": "VASP 6.6.1", "in_general": "The crystal is relaxed with density functional theory in VASP, a plane-wave PAW code, using vdW-DF-cx, a nonlocal van der Waals functional, with spin. DFT starts from a learned potential's guess (PET-MAD or PET-OMat) where that lies near the starting structure, and from the starting structure too where the guess goes far. A few collinear magnetic orders are tried wherever a moment survives, and the relaxation keeps the starting symmetry unless such an order lowers it. All this is at 0 K, for perfectly ordered crystals, without zero-point energy, spin–orbit coupling or a Hubbard U. VASP gives the energies, forces and stresses, and our own optimiser moves the atoms and the cell, with the stress corrected for the finite cutoff."}, "structure": {"cell": {"a": 7.402}, "sites": [["Zr", "4a", 0, 0, 0], ["B", "48i", 0.5, 0.1697, 0.1697]], "relaxed_in": "vdW-DF-cx", "starting_structure": "a measured one from the Crystallography Open Database", "before_relaxation": {"space_group": "Fm-3m", "cell": {"a": 7.408}, "sites": [["Zr", "4a", 0, 0, 0], ["B", "48i", 0.5, 0.1698, 0.1698]]}}, "values": {"volume_Å3_per_atom": 7.8, "density_g_per_cm3": 3.62, "formation_energy_eV_per_atom": -0.241, "band_gap_eV": 0.0, "magnetic_order": "none"}, "measured": ["Measured at 293 K: a = 7.408 Å (Zeitschrift für Kristallographie - New Crystal Structures 217, 301, 2002; COD 8100741). The relaxed volume is 0.2% smaller. In the measured cell, the relaxed fractional coordinates put every atom within 0.01 Å of its measured place."], "notes_on_the_results": {"notes": ["Relaxed ZrB₁₂: space group Fm-3m, 13 atoms in the primitive cell, 7.80 Å³ per atom, 3.62 g/cm³", "Neighbours: Zr has 24 B at 2.75 Å. B has 5 B (1 at 1.68 and 4 at 1.78 Å) and 2 Zr at 2.75 Å.", "Formation energy: −0.241 eV per atom, from hcp Zr (space group P6_3/mmc) and α-rhombohedral B (space group R-3m).", "Magnetism: no moments survive from a start with parallel spins.", "Band gap (vdW-DF-cx): none, so it is a metal. The density of states at the Fermi level, averaged over about 0.1 eV, is 0.10 per eV per atom."]}, "run_times": {"this_calculation": ["VASP, vdW-DF-cx single point, 2 runs (13 atoms): 30 s (4×4×4 k-mesh, spin-polarised, light settings) and 55 s (432 k-points) on 16 vCPUs (AMD EPYC).", "The learned potential PET-OMat, finite-difference Hessian to precondition DFT's relaxation (13 atoms): 13 s on 4 vCPUs (AMD EPYC).", "VASP, vdW-DF-cx relaxation (13 atoms, 6×6×6 k-mesh, 3 steps): 70 s on 16 vCPUs (AMD EPYC).", "VASP, vdW-DF-cx single point with band energies (13 atoms, 432 k-points, bands at 45 k-points): 57 s on 16 vCPUs (Intel Xeon).", "Together these used 57 vCPU-minutes."]}}